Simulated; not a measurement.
{"formula": "La2Pd8Sb", "space_group": "Amm2", "property": "relaxed structure and formation energy", "method": {"name": "r²SCAN", "program": "dft", "known_error": "On alloys and other crystals with few anions or none in our tests, it missed measured formation enthalpies by 0.05 eV per atom and volumes by 1.5% on average. Its competing phases and elements may have used any of our builds. Put on one zero, their energies agreed within 0.13 meV per atom in nine of ten, but about one magnetic run in fifty ended in another state."}, "notes": ["The values with spin–orbit coupling rest on a further run, with no atom moved. All the others leave it out.", "The hull is built from a list of measured and predicted phases of these elements, in the same method. Most of those were relaxed by a learned potential and then loosely by DFT, which in a few left the potential's cell as it was.", "In our tests the cohesive energies of 22 transition metals missed by 0.4 eV per atom on average, and a compound carries its elements' errors in proportion.", "The states at the Fermi level are averaged over about 0.1 eV.", "A label such as Pd1 counts that element's sites, in the structure's order.", "The formation energy is relative to double hcp La, fcc Pd (ferromagnetic in r²SCAN, unlike the real metal; the moments lower that metal by about 10 meV per Pd atom) and rhombohedral Sb.", "Our list of phases has no other structure of this formula, so none was compared."], "values": {"formation_energy_eV_per_atom": -0.716, "energy_above_hull_meV_per_atom": 37, "cohesive_energy_eV_per_atom": 4.64, "band_gap_eV": 0.0, "states_at_fermi_level_per_eV_per_atom": 0.38, "unenhanced_sommerfeld_coefficient_mJ_per_K2_per_mol_of_atoms": 0.89, "density_g_per_cm3": 9.53, "volume_Å3_per_atom": 19.81, "magnetic_order": "none", "formation_energy_with_spin_orbit_eV_per_atom": -0.712, "band_gap_with_spin_orbit_eV": 0.0, "states_at_fermi_level_with_spin_orbit_per_eV_per_atom": 0.38, "dimensions_of_bonding": 3, "is_polar": true, "nearest_neighbours_Å": {"Pd–Sb": 2.48, "Pd–Pd": 2.69, "La–Pd": 2.95}, "neighbours": {"La": "15 Pd at 2.95 to 3.83 Å and 2 Sb at 3.63 Å", "Pd1": "2 Sb at 2.59 Å, 6 Pd (2 at 2.74 and 4 at 3.09 Å) and 4 La (2 at 3.43 and 2 at 3.83 Å) [2 more Pd at 3.71 Å]", "Pd2": "2 Sb at 2.48 and 3.00 Å, 4 Pd at 2.74 Å and 4 La at 3.35 Å", "Pd3": "8 Pd (6 at 2.69 to 2.73 and 2 at 3.19 Å) and 3 La (1 at 2.95, 1 at 2.99 and 1 at 3.09 Å)", "Pd4": "1 Sb at 2.54 Å, 7 Pd (5 at 2.69 to 2.74 and 2 at 3.09 Å) and 4 La (2 at 3.36 and 2 at 3.69 Å)", "Pd5": "8 Pd at 2.70 to 2.74 Å and 4 La (2 at 3.32 and 2 at 3.40 Å) [distorted icosahedron]", "Sb": "6 Pd (5 at 2.48 to 2.59 and 1 at 3.00 Å) and 4 La at 3.63 Å"}, "lowest_mixture_of_other_formulas": [{"formula": "La8Pd24Sb", "space_group": "Pm-3m", "share_of_atoms": 0.714, "formation_energy_eV_per_atom": -0.854, "structure_is_by_analogy": true}, {"formula": "Pd20Sb7", "space_group": "R-3", "share_of_atoms": 0.234, "formation_energy_eV_per_atom": -0.439, "structure_is_from": "the Materials Project"}, {"formula": "LaPd4Sb", "space_group": "Cmmm", "share_of_atoms": 0.052, "formation_energy_eV_per_atom": -0.788, "structure_is_by_analogy": true}], "energy_above_that_mixture_meV_per_atom": 37}, "structure": {"cell": {"a": 4.406, "b": 18.058, "c": 5.478}, "sites": [["La", "4d", 0, 0.1318, 0], ["Pd", "2a", 0, 0, 0.4515], ["Pd", "2b", 0.5, 0, 0.1545], ["Pd", "4d", 0, 0.2048, 0.4907], ["Pd", "4e", 0.5, 0.12, 0.4616], ["Pd", "4e", 0.5, 0.2454, 0.7448], ["Sb", "2b", 0.5, 0, 0.7018]], "relaxed_in": "r²SCAN", "before_relaxation": {"source": "a guess, made by putting other elements into a known structure and scaling its cell", "space_group": "Amm2", "cell": {"a": 4.36, "b": 18.052, "c": 5.608}, "sites": [["La", "4d", 0, 0.128, 0], ["Pd", "2a", 0, 0, 0.452], ["Pd", "2b", 0.5, 0, 0.1527], ["Pd", "4d", 0, 0.2041, 0.4839], ["Pd", "4e", 0.5, 0.1179, 0.4638], ["Pd", "4e", 0.5, 0.2488, 0.7293], ["Sb", "2b", 0.5, 0, 0.7155]]}}, "notes_on_the_results": {"notes": ["DFT reaches this structure both by itself and after a learned potential has taken the relaxation's first steps. No distortion of lower symmetry was looked for, except any that an order of spins or orbitals brings, so the crystal may be unstable against one.", "No lower state came from starting with parallel spins."]}, "run_times": {"relaxation_and_ground_state": ["The learned potential PET-MAD, first guess at the structure, which DFT may not use (11 atoms): 12 s on 4 vCPUs (AMD EPYC).", "r²SCAN single point, 6 runs (11 atoms): from 28 s (168 k-points, light settings) to 60 s (384 k-points) on 4 vCPUs (Intel Xeon), summing to 4.4 min.", "r²SCAN relaxation (11 atoms, 224 k-points, 5 steps): 16 s on 16 vCPUs (AMD EPYC).", "r²SCAN relaxation (11 atoms, 80 k-points, 4 steps): 26 s on 4 vCPUs (Intel Xeon).", "r²SCAN single point with band energies (11 atoms, 240 k-points, bands at 179 k-points): 21 s on 16 vCPUs (AMD EPYC).", "r²SCAN single point with density of states (11 atoms, 100 k-points, 800-point k-mesh for the density of states): 27 s on 16 vCPUs (Intel Xeon).", "r²SCAN+SOC single point with density of states (11 atoms, 100 k-points, 800-point k-mesh for the density of states): 37 s on 16 vCPUs (AMD EPYC).", "Together these used 47 vCPU-minutes."]}}